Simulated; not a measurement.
{"material": "amorphous SiO₂/largely crystalline HfO₂ with an oxide layer of 50% Dy and 50% Ra, at 3.6×10¹⁴ cations/cm²", "family": "thinner and thicker dipole layers between amorphous silica and largely crystalline hafnia", "design": {"dopant": "Ra", "codopant": "Dy", "share": 50, "cations": 4}, "added_cations_1e14_per_cm2": {"Dy": 1.81, "Ra": 1.81}, "method": "Learned potentials made this structure. NEP89 quenched the two films, and PET-MAD relaxed them, and then, with every mass set to 25 u, melted the middle of the stack at 5000 K, held it at 3200 K for 4.5 ps, cooled it to 1400 K in 9 ps and then to 100 K, and relaxed it. r²SCAN in our DFT code at 500 eV (PAW, Γ point, dipole correction) then relaxed it for up to 12 steps, towards 0.12 eV/Å. Atoms tagged 0 stayed where the potentials put them, and those tagged 2 moved as one body. The undoped stacks' and crystalline oxides' values were calculated beforehand in our DFT code, with the same PAW files. A threshold shift is the vacuum step of a blank, which is the same stack with a layer of HfO₂, less this stack's. The learned potential is poor for open 4f shells, so it melted Y in place of Dy, and only the DFT relaxation tells the two apart. There Dy is trivalent, with its 4f electrons held in the core, so their levels are left out of the gap. The blank's layer has as many cations as this one. What HSE06 adds to the blank is taken from a blank with eight. No cell was tested for whether bonds still join the silica to the hafnia.", "check_against_measurements": "At this dose the method failed its check. With La, Al and Y, mean shifts from the blank were 0.165 V off, where predicting no shift gives 0.166, though the three came out in the measured order. From the stack with no layer, which wasn't the check's zero, they were 0.05 V off. The measured values were interpolated or scaled from other doses, and the other elements and quantities are unchecked at this one. Measured with Dy alone, in other stacks: about −0.25 V from a 1 nm cap, of which an unknown share reached the interface (Van Elshocht et al., Journal of Vacuum Science and Technology B 27, 209, 2009). No measured shift was compared for Ra.", "limits": "There is no silicon channel, gate metal or fixed charge, and the layer was put at the interface by hand. The potentials have no explicit long-range electrostatics. PET-MAD's energies favour large dipoles more than r²SCAN's do, so it probably exaggerates differences between layers. The slab's free faces can set its gap. The melt's height is fixed by an assumed volume for each oxide, which the added thickness mostly repeats.", "note": "This is one small glass. Its step scatters from glass to glass by 0.6 to 1.2 V, depending on the layer, so only the mean of many is a prediction. A state's shares are as our DFT code divides it among the atoms, and another division would give other shares.", "caution": "Some of these results are doubtful; see the notes after them.", "zero_of_the_shifts": "The blank only adds HfO₂ to HfO₂, which should shift nothing, yet its vacuum step lies 0.21 ± 0.05 V from that of the stack with no layer, for an unknown cause. So the zero of these shifts is unsure by about that much, and those from the blank were mostly more negative than the measured ones.", "threshold_shift_of_all_cells_V": {"mean": -0.518, "standard_error": 0.079, "cells": 128, "mean_from_the_stack_with_no_layer": -0.305}, "r2SCAN": {"vacuum_step_hafnia_less_silica_eV": -0.774, "slab_gap_eV": 4.301, "highest_filled_state_shares": {"O": 0.95, "Si": 0.0, "Hf": 0.05, "Ra": 0.0, "Dy": 0.0}, "lowest_empty_state_shares": {"O": 0.38, "Si": 0.0, "Hf": 0.58, "Ra": 0.03, "Dy": 0.01}, "threshold_shift_V": 0.082, "largest_force_left_eV_per_angstrom": 0.07, "dopants": {"Dy": {"effective_coordination_number": 4.96, "oxygen_bond_angstrom": 2.252, "share_of_its_oxygens_on_Si": 0.3, "share_of_its_oxygens_on_Hf": 0.8}, "Ra": {"effective_coordination_number": 7.17, "oxygen_bond_angstrom": 2.851, "share_of_its_oxygens_on_Si": 0.25, "share_of_its_oxygens_on_Hf": 0.94}}, "Si_O_Si_bridges": 44, "oxygens_on_one_Si": 8, "O_O_bonds": 0}, "structure_from_the_learned_potentials": {"cell_angstrom": [10.5, 10.5, 28.0], "elements": "O Si O O Si O O O O O O O Si Si O O Si Si O O Si O O O O O O Si Si O Si Si O Si Si Si O Si O O O Si Si O O O O O Si Si O O Si Si O O O O O O Si O O O O Si O O O O Si O O O O Hf O O Hf O O O O O O O Hf O O O O O O Hf O O O O Hf O O O Hf Hf O O Hf Hf O O O O O O O O Hf O Hf O Hf Hf O Hf O Hf O Hf O Hf Hf O Hf O O Hf O Hf Hf O O Hf O Hf O O Ra O Dy Dy O Ra O", "tags": "111010100010011100000100100111111011000101011111000100100001010010110010122222112211112221212122112212111122211111121222122221212111212122211211111111111", "positions_angstrom": [[2.554, 5.137, 10.25], [0.799, 10.151, 13.646], [10.483, 1.357, 10.226], [10.174, 3.996, 5.256], [4.942, 2.134, 11.364], [6.128, 1.006, 5.733], [4.377, 3.367, 10.464], [4.032, 7.667, 8.357], [0.287, 7.834, 7.571], [8.171, 8.088, 7.921], [3.807, 1.105, 11.944], [9.475, 1.37, 5.647], [5.433, 10.312, 6.628], [3.186, 3.877, 9.5], [9.672, 8.756, 9.95], [8.364, 0.135, 11.504], [9.619, 8.668, 8.321], [2.504, 10.096, 6.889], [2.319, 4.42, 5.634], [2.261, 8.677, 6.087], [0.765, 8.012, 6.027], [7.225, 6.871, 10.117], [1.303, 0.606, 6.516], [10.314, 9.224, 5.416], [6.036, 6.805, 12.346], [5.412, 8.695, 6.31], [7.575, 3.194, 5.557], [2.066, 6.393, 11.111], [3.594, 10.023, 12.124], [8.366, 5.572, 12.454], [7.532, 6.771, 11.726], [8.933, 1.462, 10.688], [10.266, 4.02, 9.819], [4.936, 7.294, 7.053], [4.661, 7.48, 12.811], [0.772, 2.768, 10.319], [6.409, 2.52, 7.86], [6.594, 1.3, 8.921], [6.242, 6.45, 7.5], [2.082, 2.684, 9.408], [8.523, 5.543, 8.479], [9.266, 9.253, 11.437], [10.264, 0.127, 6.3], [8.13, 1.43, 9.314], [1.008, 3.154, 11.848], [2.348, 9.866, 13.177], [8.384, 8.118, 12.192], [4.783, 9.122, 12.821], [9.132, 2.937, 5.964], [0.816, 5.0, 5.888], [6.099, 10.469, 8.111], [1.903, 7.579, 9.992], [6.217, 2.586, 6.235], [9.75, 4.507, 8.353], [0.25, 8.943, 14.632], [9.269, 3.171, 7.568], [0.504, 5.069, 7.486], [4.152, 6.164, 6.176], [0.719, 6.55, 5.323], [3.607, 9.318, 10.662], [3.755, 4.588, 6.407], [3.318, 6.889, 12.085], [2.544, 9.824, 8.481], [3.454, 4.271, 7.97], [0.793, 6.02, 12.042], [7.463, 6.754, 8.493], [5.863, 2.561, 12.585], [5.765, 1.254, 10.28], [3.888, 0.28, 6.487], [4.923, 3.544, 5.908], [3.04, 8.557, 9.352], [9.679, 10.195, 7.763], [9.537, 0.728, 19.099], [2.805, 2.492, 20.724], [0.079, 2.484, 20.919], [4.209, 7.734, 21.214], [2.837, 0.735, 22.675], [8.089, 0.736, 22.676], [10.048, 4.274, 12.585], [1.544, 8.181, 18.267], [0.073, 5.981, 20.924], [8.083, 4.235, 22.69], [7.889, 10.229, 14.751], [8.811, 3.311, 14.221], [7.16, 7.36, 15.298], [1.566, 0.267, 18.314], [9.456, 4.231, 21.215], [2.833, 4.233, 22.685], [0.398, 0.729, 22.734], [9.416, 4.384, 19.139], [2.796, 5.978, 20.727], [3.621, 9.123, 16.499], [8.046, 5.978, 20.729], [8.846, 8.537, 15.307], [8.056, 2.494, 20.729], [0.08, 9.479, 20.916], [8.75, 2.649, 11.758], [4.16, 7.772, 19.155], [1.547, 2.483, 22.307], [8.086, 7.732, 22.68], [1.573, 5.493, 17.571], [5.644, 7.738, 22.744], [3.165, 9.465, 18.397], [10.486, 2.735, 15.511], [6.445, 4.576, 16.502], [4.488, 6.457, 17.045], [4.209, 4.235, 21.214], [6.798, 2.487, 22.312], [5.325, 9.483, 20.923], [7.072, 1.998, 18.064], [9.074, 9.428, 17.054], [9.371, 4.248, 16.719], [9.55, 7.553, 19.012], [3.983, 4.257, 19.023], [9.06, 1.626, 16.455], [0.394, 7.732, 22.739], [7.391, 0.4, 16.657], [5.649, 0.735, 22.737], [9.461, 7.73, 21.212], [5.642, 4.235, 22.743], [10.465, 9.429, 18.556], [4.215, 0.737, 21.211], [2.834, 7.732, 22.682], [6.793, 5.984, 22.315], [5.33, 2.488, 20.922], [5.139, 7.976, 15.988], [5.322, 5.986, 20.928], [5.592, 2.932, 17.026], [2.803, 9.482, 20.726], [3.213, 6.015, 18.548], [10.189, 5.815, 17.901], [0.557, 4.338, 14.346], [1.546, 9.479, 22.307], [0.738, 2.654, 17.515], [8.055, 9.482, 20.727], [9.117, 2.541, 18.306], [0.392, 4.23, 22.741], [9.466, 0.731, 21.209], [6.796, 9.484, 22.309], [3.976, 0.757, 19.041], [9.6, 6.744, 16.171], [1.542, 5.979, 22.311], [6.289, 9.291, 17.115], [2.516, 2.159, 18.491], [6.243, 1.712, 15.589], [0.507, 1.101, 14.322], [1.768, 6.686, 14.786], [0.054, 9.722, 12.257], [7.511, 1.669, 13.52], [8.018, 5.198, 15.232], [3.631, 2.561, 16.964], [6.867, 7.032, 18.655], [4.395, 7.103, 14.35]]}, "structure_after_r2SCAN": {"cell_angstrom": [10.5, 10.5, 28.0], "elements": "O Si O O Si O O O O O O O Si Si O O Si Si O O Si O O O O O O Si Si O Si Si O Si Si Si O Si O O O Si Si O O O O O Si Si O O Si Si O O O O O O Si O O O O Si O O O O Si O O O O Hf O O Hf O O O O O O O Hf O O O O O O Hf O O O O Hf O O O Hf Hf O O Hf Hf O O O O O O O O Hf O Hf O Hf Hf O Hf O Hf O Hf O Hf Hf O Hf O O Hf O Hf Hf O O Hf O Hf O O Ra O Dy Dy O Ra O", "tags": "111010100010011100000100100111111011000101011111000100100001010010110010122222112211112221212122112212111122211111121222122221212111212122211211111111111", "positions_angstrom": [[2.543, 5.126, 10.206], [0.886, 10.092, 13.568], [10.496, 1.328, 10.141], [10.174, 3.996, 5.256], [4.971, 2.149, 11.379], [6.128, 1.006, 5.733], [4.372, 3.364, 10.473], [4.032, 7.667, 8.357], [0.287, 7.834, 7.571], [8.171, 8.088, 7.921], [3.866, 1.089, 11.958], [9.475, 1.37, 5.647], [5.433, 10.312, 6.628], [3.191, 3.858, 9.494], [9.694, 8.72, 9.938], [8.396, 0.104, 11.458], [9.619, 8.668, 8.321], [2.504, 10.096, 6.889], [2.319, 4.42, 5.634], [2.261, 8.677, 6.087], [0.765, 8.012, 6.027], [7.252, 6.894, 10.105], [1.303, 0.606, 6.516], [10.314, 9.224, 5.416], [6.096, 6.757, 12.299], [5.412, 8.695, 6.31], [7.575, 3.194, 5.557], [2.094, 6.391, 11.069], [3.673, 10.001, 12.093], [8.427, 5.545, 12.391], [7.592, 6.755, 11.702], [8.956, 1.427, 10.631], [10.294, 4.005, 9.802], [4.936, 7.294, 7.053], [4.719, 7.447, 12.722], [0.792, 2.727, 10.267], [6.409, 2.52, 7.86], [6.594, 1.3, 8.921], [6.242, 6.45, 7.5], [2.107, 2.652, 9.364], [8.523, 5.543, 8.479], [9.31, 9.236, 11.418], [10.264, 0.127, 6.3], [8.139, 1.38, 9.268], [1.051, 3.088, 11.796], [2.431, 9.775, 13.123], [8.445, 8.097, 12.192], [4.883, 9.088, 12.738], [9.132, 2.937, 5.964], [0.816, 5.0, 5.888], [6.099, 10.469, 8.111], [1.905, 7.594, 9.975], [6.217, 2.586, 6.235], [9.75, 4.507, 8.353], [0.33, 8.881, 14.526], [9.269, 3.171, 7.568], [0.504, 5.069, 7.486], [4.152, 6.164, 6.176], [0.719, 6.55, 5.323], [3.67, 9.325, 10.62], [3.755, 4.588, 6.407], [3.386, 6.874, 11.983], [2.544, 9.824, 8.481], [3.454, 4.271, 7.97], [0.837, 6.013, 12.005], [7.463, 6.754, 8.493], [5.914, 2.59, 12.571], [5.789, 1.275, 10.285], [3.888, 0.28, 6.487], [4.923, 3.544, 5.908], [3.05, 8.561, 9.347], [9.679, 10.195, 7.763], [9.711, 0.688, 18.924], [3.007, 2.456, 20.54], [0.281, 2.448, 20.734], [4.411, 7.698, 21.03], [3.039, 0.7, 22.491], [8.29, 0.7, 22.491], [10.12, 4.25, 12.52], [1.723, 8.155, 18.126], [0.275, 5.945, 20.739], [8.285, 4.199, 22.505], [7.968, 10.18, 14.639], [8.899, 3.28, 14.12], [7.246, 7.304, 15.21], [1.736, 0.232, 18.141], [9.658, 4.195, 21.03], [3.035, 4.197, 22.5], [0.6, 0.693, 22.549], [9.64, 4.328, 18.985], [2.998, 5.942, 20.542], [3.737, 9.102, 16.307], [8.248, 5.943, 20.544], [8.934, 8.48, 15.184], [8.257, 2.459, 20.544], [0.281, 9.443, 20.731], [8.781, 2.623, 11.68], [4.337, 7.743, 18.974], [1.748, 2.448, 22.122], [8.287, 7.696, 22.495], [1.715, 5.474, 17.416], [5.846, 7.703, 22.56], [3.342, 9.43, 18.21], [10.61, 2.691, 15.403], [6.577, 4.524, 16.48], [4.591, 6.418, 16.856], [4.411, 4.199, 21.029], [6.999, 2.451, 22.127], [5.527, 9.447, 20.738], [7.195, 1.94, 17.961], [9.171, 9.37, 16.925], [9.479, 4.187, 16.601], [9.748, 7.513, 18.844], [4.186, 4.217, 18.83], [9.177, 1.585, 16.321], [0.596, 7.696, 22.554], [7.509, 0.36, 16.553], [5.851, 0.699, 22.552], [9.663, 7.694, 21.027], [5.844, 4.199, 22.558], [10.635, 9.392, 18.377], [4.416, 0.701, 21.026], [3.035, 7.696, 22.497], [6.995, 5.948, 22.13], [5.532, 2.452, 20.737], [5.26, 7.945, 15.834], [5.524, 5.951, 20.743], [5.696, 2.887, 16.963], [3.005, 9.446, 20.541], [3.38, 5.98, 18.368], [10.335, 5.771, 17.743], [0.64, 4.3, 14.251], [1.747, 9.443, 22.122], [0.874, 2.613, 17.366], [8.257, 9.446, 20.542], [9.237, 2.503, 18.168], [0.593, 4.195, 22.556], [9.668, 0.695, 21.024], [6.997, 9.448, 22.124], [4.163, 0.734, 18.85], [9.691, 6.68, 16.021], [1.743, 5.943, 22.126], [6.376, 9.283, 16.987], [2.66, 2.109, 18.32], [6.363, 1.7, 15.496], [0.621, 1.047, 14.224], [1.883, 6.62, 14.723], [0.123, 9.73, 12.172], [7.579, 1.651, 13.475], [8.106, 5.14, 15.154], [3.733, 2.524, 16.78], [7.045, 7.074, 18.495], [4.454, 7.06, 14.244]]}, "notes_on_the_results": {"known_limit": "Where our DFT code holds a lanthanide's 4f shell in the core, it uses pslibrary's PAW files with an added f projector. That projector was set by agreement with VASP, so a repeat in VASP isn't wholly independent. "}, "run_times": ["melt and quench of 2 cells with the learned potential PET-MAD, 64 runs (153 atoms): 2,595 to 5,361 s each on 4 vCPUs (AMD EPYC, Intel Xeon).", "r²SCAN relaxation in our DFT code, 128 runs (153 atoms): 208 to 2,687 s each on 16 vCPUs (AMD EPYC, Intel Xeon).", "HSE06 single point in our DFT code, 4 runs (153 atoms): 413 to 945 s each on 16 vCPUs (AMD EPYC, Intel Xeon)."]}